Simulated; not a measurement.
{"subject": "Segregation of Ru in place of Sc to the coincidence interface of Al3Sc(111) with N-terminated WC-type TaN(0001)", "series": ["Guests in place of Sc at the coincidence interface of Al3Sc(111) with N-terminated WC-type TaN(0001), in which the guest changes", "Ru in place of Sc at the interfaces of Al3Sc (L12), in which the other material or the faces that meet changes"], "method": "Plane-wave PAW r²SCAN, at a cutoff of 510 eV, with no spin–orbit coupling, zero-point energy or entropy. The periodic cell has 156 sites and one guest for every 0.87 nm² of the interface, 10.0 Å from its images. Its size is fixed, and its second interface, whose atoms are held, is 13.1 Å away across the Al3Sc. The learned potential PET-MAD proposed forms at the interface from 24 starts. r²SCAN relaxed 2 of those forms, mostly the likeliest to be lowest. The perfect crystal, in a cell of 108 sites, was searched likewise. Throughout, the perfect crystal included, the guest replaces one Sc atom. It may prefer another sort of site, which isn't compared here. A guest beside a vacancy wasn't tried, and a large one may lie lower there. Nor was it tried on the sites of the TaN or inside that, where it may lie lower. Relaxations ran to 0.015 eV/Å, looser than the program's default, on 4 k-points with a Gaussian smearing of 0.25 eV. Each energy is a single point on 28 k-points, at a smearing of 0.15 eV, with a search for lower electronic states, extrapolated to no smearing. In those the program solves a few k-points and interpolates to the rest, which isn't its default, and the search's trials take a coarser mesh. The other cells' meshes are about as dense. The other methods are such single points on r²SCAN's lowest structures, scaled to their own volume of Al3Sc: PBEsol (480 eV, lengths × 0.9961) and RPBE (480 eV, lengths × 1.0128). Neighbours are an element's atoms up to 1.25 times as far as its nearest. A Bader charge is left out where the program warned that the basins are ill-defined. A segregation energy is a form's energy less that of the guest's lowest form in the perfect crystal, so a negative one means that the interface binds it. Whether the guest would dissolve or precipitate isn't tested.", "known_errors": "In our tests on 6 cases at interfaces, twice the area moved the lowest segregation energy by 0.04 eV on average (8% of the mean size, and at most 0.11 eV), and the change in the work of separation by 0.07 eV on average (8% of the mean size, and at most 0.18 eV). Harder searches on other potentials found a form over 0.05 eV lower, in the bulk or at the interface, in none of 20 random cases, and on the faces in 4 of 20. None of those tests had a compound wire or SiO2. ", "lab_check": "Too few measurements could be compared to pass or fail our segregation energies at interfaces. Against the only one, a loosely measured enthalpy at Al's interface with Al₂O₃, r²SCAN bound the guest too weakly, by 57% of the measured size.", "clean_interface": {"method": "r²SCAN", "surface_cells_of_wire_and_partner": [1, 4], "angle_between_their_shortest_lattice_vectors_deg": 0.0, "wire_strain_percent": 0, "partner_principal_strains_percent": [-1.6, -1.6], "wire_thickness_A": 13.1, "partner_thickness_A": 9.9, "wire_atoms_in_a_full_layer": 12, "wire_atoms_added_at_the_interface": 0, "wires_outer_layers": [{"atoms": 12, "spacing_from_the_partners_first_layer_A": 1.2}], "pairs_across_the_interface": {"Al-N": {"shortest_A": 2.01, "within_2.3_A": {"pairs_per_nm2": 31.1, "mean_A": 2.02}}, "Al-Ta": {"shortest_A": 3.06, "within_3.49_A": {"pairs_per_nm2": 31.1, "mean_A": 3.08}}, "Sc-N": {"shortest_A": 2.17, "within_2.89_A": {"pairs_per_nm2": 10.4, "mean_A": 2.17}}, "Sc-Ta": {"shortest_A": 3.2, "within_4.08_A": {"pairs_per_nm2": 10.4, "mean_A": 3.2}}}, "work_of_separation_J_m2": 5.52, "work_of_parting_one_layer_within_the_wire_J_m2": 2.63, "found_by": "learned potentials' searches over translations and the number of the wire's formula units, with the lowest forms relaxed in r²SCAN. The orientation and termination were chosen, and the interface was kept sharp."}, "in_the_perfect_crystal": [{"form": "in place of Sc", "r²SCAN": {"site_without_the_guest": {"neighbours": "12 Al at a mean 2.89 Å", "Voronoi_volume_A3": 17.1}, "guest_off_that_site_A": 0.52, "guest_to_neighbours_A": {"Al": [2.5, 2.5, 2.54, 2.75, 2.75, 2.81, 2.83, 2.87, 2.88]}, "guest_Voronoi_volume_A3": 15.7, "largest_move_of_the_host_A": 0.13, "guest_Bader_charge_e": -2.85}}], "at_the_interface": [{"form": "in place of Sc, 3.0 Å from the plane (the roomiest site)", "such_places_per_nm2": 3.46, "r²SCAN": {"site_without_the_guest": {"neighbours": "12 Al at a mean 2.90 Å and 6 N at a mean 4.41 Å", "Voronoi_volume_A3": 17.2}, "guest_to_neighbours_A": {"Al": [2.66, 2.68, 2.7, 2.75, 2.78, 2.78, 2.81, 2.82, 2.84, 2.97, 2.99, 3.02]}, "guest_Voronoi_volume_A3": 15.7, "largest_move_of_the_host_A": 0.13, "guest_Bader_charge_e": -2.45, "segregation_energy_eV": -0.46}}, {"form": "off its site, 2.2 Å from the plane, with one Sc site (the tightest) left empty 3.8 Å away", "such_places_per_nm2": 3.46, "r²SCAN": {"site_without_the_guest": {"neighbours": "3 N at a mean 2.17 Å and 9 Al at a mean 2.86 Å", "Voronoi_volume_A3": 13.4}, "guest_off_that_site_A": 3.75, "guest_to_neighbours_A": {"Al": [2.33, 2.35, 2.35, 2.38, 2.45, 2.45], "N": [2.97], "Sc": [3.11, 3.23, 3.39, 3.39, 3.52, 3.52]}, "guest_Voronoi_volume_A3": 13.3, "largest_move_of_the_host_A": 0.58, "segregation_energy_eV": -0.14}}], "lowest_form": {"segregation_energy_eV": {"r²SCAN": -0.46, "PBEsol": -0.47, "RPBE": -0.36}, "agreement": "The methods agree on the sign. In r²SCAN, PBEsol and RPBE the interface binds the guest. They span 0.11 eV, or 23% of the largest."}, "cohesion": {"method": "The cell is parted between its two materials by 13 Å of vacuum, with a dipole correction, and relaxed. The change in the work of separation is the guest's energy on the faces less that in its lowest form at the interface (Rice and Wang's measure), so a positive one strengthens it and a negative one embrittles it. This is ideal brittle parting, with no plasticity, and it matters only as far as the guest gathers there. r²SCAN relaxed 3 of the potential's forms on the faces. The two materials stay joined at the cell's second interface.", "lab_check": "This sort missed its lab check, of the sign of a guest's effect on adhesion. With the guest in the lowest form that counted on either face, r²SCAN (in some cases r²SCAN+rVV10) had the right sign in 12 of 13 cases where it lowers a measured adhesion, and in 6 of 11 where it raises one (3 of 11 before we found values on oxides' faces unsound, and stopped counting them). With the guest kept on the wire's face those were 9 of 13 and 9 of 11. Most of the measurements are loose, and a bare face can be far more reactive than a real one.", "doubts": ["Some of these results are doubtful; see the notes after them."], "with_the_guest_on_the_face_of_the_wire": {"form": "in place of Sc, 0.6 Å beneath the outermost plane of the face of Al3Sc, though open to the vacuum", "r²SCAN": {"site_without_the_guest": {"neighbours": "9 Al at a mean 2.88 Å"}, "guest_off_that_site_A": 0.44, "guest_to_neighbours_A": {"Al": [2.53, 2.53, 2.53, 2.87, 2.87, 2.87, 2.87, 2.87, 2.87]}, "largest_move_of_the_host_A": 0.1, "guest_Bader_charge_e": -2.63, "change_in_work_function_eV": -0.07, "segregation_energy_eV": -1.25}, "change_in_work_of_separation_eV_per_guest": {"r²SCAN": -0.79, "PBEsol": -0.73, "RPBE": -0.57}, "at_this_coverage": {"r²SCAN": {"J_m2": -0.15, "percent_of_the_clean_work": -2.6}}, "agreement": "The methods agree on the sign. In r²SCAN, PBEsol and RPBE it lowers the work of this parting, which may not be the easiest. They span 0.22 eV, or 28% of the largest."}, "with_the_guest_on_the_face_of_the_other_material": "No form there counted, so there's no value, though that parting may be the easier one.", "notes_on_the_results": {"doubts": ["The clean Al3Sc parts more easily within itself, so this isn't where the joint would break, and its own atoms may also gain by staying on the other face.", "So its faces are metastable, and the value of a guest that disturbs them is unsure by up to about 1.4 eV."]}}, "structure": {"about": "The lowest form at the interface, relaxed in r²SCAN, in Å, from the guest outwards. The interface is normal to z.", "cell": [[8.669, 5.005, 0.0], [-8.669, 5.005, 0.0], [-2.89, 1.668, 22.965]], "atoms": "Ru 0.00 0.00 0.00; Al 0.02 -1.59 2.13; Al -1.39 0.86 2.12; Al 1.44 0.86 2.12; Al -1.36 -2.39 -0.22; Al 1.40 -2.39 -0.22; Al -2.77 0.06 -0.22; Al 2.80 0.06 -0.22; Al -1.39 2.44 -0.22; Al 1.43 2.44 -0.22; Al -1.37 -0.76 -2.52; Al 1.42 -0.76 -2.52; Al 0.02 1.66 -2.53; N -1.39 -0.77 3.31; N 1.43 -0.77 3.31; N 0.02 1.66 3.31; Sc -2.88 -1.64 2.02; Sc 2.93 -1.64 2.02; Sc 0.02 3.40 2.02; Sc 0.02 -3.34 -2.59; Sc -2.91 1.74 -2.59; Sc 2.96 1.74 -2.59; N 0.02 -3.30 3.27; N -2.87 1.71 3.27; N 2.92 1.71 3.27; Ta 0.02 0.04 4.74; Al -1.47 -4.14 2.16; Al -4.34 0.84 2.16; Al -2.85 3.41 2.16; Al 4.38 0.85 2.16; Al 0.02 -4.95 -0.23; Al -4.32 -2.47 -0.22; Al 4.37 -2.47 -0.22; Al -2.85 -3.28 -2.59; Al -4.29 -0.78 -2.60; Al 2.89 -3.28 -2.59; Al 4.34 -0.78 -2.60; Al 0.02 -1.61 -4.95; Al -1.41 0.87 -4.94; Al 1.46 0.87 -4.94; Ta -1.42 -2.46 4.73; Ta 1.47 -2.46 4.73; N -2.87 -3.33 3.36; Ta -2.87 0.04 4.73; N -4.35 -0.78 3.36; Ta 2.91 0.04 4.73; Ta -1.42 2.54 4.73; Ta 1.46 2.54 4.73; N 4.39 -0.78 3.36; N -1.46 4.23 3.36; Sc -5.76 0.04 -0.26; Sc 5.80 0.04 -0.26; Sc -2.86 -1.62 -4.96; Sc 2.91 -1.62 -4.97; Sc 0.02 3.37 -4.97; Al -5.77 -1.59 2.16; N -1.43 -0.80 6.19; N 1.47 -0.80 6.19; N 0.02 1.71 6.19; Al -1.43 -4.13 -4.98; Al 1.47 -4.13 -4.98; Al -4.32 0.87 -4.98; Al 4.37 0.87 -4.98; Ta -4.31 -2.46 4.74; N -5.76 1.67 3.36; Ta -4.32 2.54 4.74; N 0.02 -3.30 6.19; N -2.87 1.71 6.19; N 2.91 1.71 6.19; Sc 0.02 0.04 -7.41; Ta -5.76 0.04 4.76; Ta 5.80 0.04 4.76; Al -7.16 0.87 2.16; N -2.87 -3.29 6.20; N -4.31 -0.80 6.20; N 4.35 -0.80 6.20; N -1.42 4.21 6.20; Ta 0.02 0.04 7.64; Al -7.20 -0.81 -2.60; Al 7.25 -0.81 -2.60; Al -5.76 -1.62 -4.98; Al 5.80 -1.62 -4.98; Al -1.45 -2.45 -7.31; Al 1.49 -2.45 -7.31; Al -2.87 0.01 -7.31; Al 2.91 0.01 -7.32; Al -1.40 2.56 -7.31; Al 1.44 2.56 -7.32; N -7.17 -0.77 3.35; Ta -1.42 -2.46 7.64; Ta 1.47 -2.46 7.64; Ta -2.87 0.04 7.64; Ta 2.91 0.04 7.64; Ta -1.42 2.54 7.64; Ta 1.47 2.54 7.64; N -5.76 1.71 6.20; Al -4.29 -2.45 -7.32; Al 4.33 -2.45 -7.32; Al 0.02 -4.99 -7.32; Ta -4.31 -2.46 7.65; Ta -4.31 2.54 7.65; N -1.43 -0.80 9.09; N 1.47 -0.80 9.09; N 0.02 1.71 9.09; Sc -5.76 0.04 -7.43; Sc 5.80 0.04 -7.43; N -7.21 -0.80 6.20; Ta -5.76 0.04 7.65; Ta 5.80 0.04 7.65; N 0.02 -3.30 9.09; N -2.87 1.71 9.09; N 2.91 1.71 9.09; Ta -8.65 0.04 4.74; Al -1.40 -0.78 -9.85; Al 1.44 -0.78 -9.85; Al 0.02 1.68 -9.85; N -2.87 -3.29 9.09; N -4.31 -0.80 9.09; N 4.35 -0.80 9.09; N -1.42 4.21 9.09; Sc 0.02 -3.30 -9.61; Sc -2.87 1.71 -9.61; Sc 2.91 1.71 -9.61; Ta 0.02 0.04 10.54; Al -2.87 -3.33 -9.85; Al -4.34 -0.78 -9.85; Al 2.91 -3.33 -9.85; Al 4.38 -0.78 -9.85; N -5.76 1.71 9.09; Ta -1.43 -2.46 10.55; Ta 1.47 -2.46 10.55; Ta -2.87 0.03 10.55; Ta 2.91 0.03 10.55; Ta -1.42 2.55 10.55; Ta 1.46 2.55 10.55; N 0.02 0.04 -11.05; N -1.47 -2.44 -10.98; N 1.51 -2.44 -10.98; N -2.87 -0.01 -10.98; N 2.91 -0.01 -10.98; N -1.38 2.57 -10.98; N 1.42 2.57 -10.98; Ta -8.65 0.04 7.64; N -7.21 -0.80 9.09; Ta -4.31 -2.46 10.55; Ta -4.32 2.55 10.55; Ta -5.76 0.04 10.54; Ta 5.80 0.04 10.54; N -4.27 -2.44 -10.98; N 4.31 -2.44 -10.98; N 0.02 -5.02 -10.98; Al -7.17 -0.78 -9.85; Al 7.22 -0.78 -9.85; N -5.76 0.04 -11.05; N 5.80 0.04 -11.05; Ta -8.65 0.03 10.55"}, "run_times": ["relaxations with the learned potential PET-MAD, which propose the guest's sites, 3 runs (108 to 156 atoms): 72 to 136 s each on 16 vCPUs (Intel Xeon).", "r²SCAN relaxation, 12 runs (108 to 156 atoms): 79 to 655 s each on 8 vCPUs (AMD EPYC, Intel Xeon, Intel Xeon 6975P-C).", "r²SCAN single point, with a search for lower electronic states, in the DFT code, 2 runs (108 atoms): 355 to 1,092 s each on 8 vCPUs (AMD EPYC, Intel Xeon).", "PBEsol stresses of the perfect crystal, for its lattice, in the DFT code (4 atoms): 5 s on 16 vCPUs (AMD EPYC).", "PBEsol single point, with a search for lower electronic states, in the DFT code, 2 runs (108 atoms): 122 to 137 s each on 8 vCPUs (AMD EPYC).", "RPBE stresses of the perfect crystal, for its lattice, in the DFT code (4 atoms): 5 s on 16 vCPUs (AMD EPYC).", "RPBE single point, with a search for lower electronic states, in the DFT code, 2 runs (108 atoms): 84 to 166 s each on 8 vCPUs (AMD EPYC).", "r²SCAN single point, with a search for lower electronic states, in the DFT code, 3 runs (156 atoms): 626 to 1,086 s each on 16 vCPUs (AMD EPYC, Intel Xeon).", "PBEsol single point, with a search for lower electronic states, in the DFT code (156 atoms): 450 s on 16 vCPUs (AMD EPYC 9755).", "PBEsol single point, with a search for lower electronic states, in the DFT code, 2 runs (156 atoms): 28 to 46 s each on one H200.", "RPBE single point, with a search for lower electronic states, in the DFT code (156 atoms): 511 s on 16 vCPUs (Intel Xeon 6975P-C).", "RPBE single point, with a search for lower electronic states, in the DFT code, 2 runs (156 atoms): 23 to 92 s each on one H200.", "r²SCAN single point, with a search for lower electronic states, in the DFT code (156 atoms): 187 s on one H200.", "r²SCAN single point, with a search for lower electronic states, in the DFT code, 2 runs (156 atoms): 191 to 204 s each on one H100.", "PBEsol single point, with a search for lower electronic states, in the DFT code, 2 runs (156 atoms): 49 to 85 s each on one H100.", "RPBE single point, with a search for lower electronic states, in the DFT code, 2 runs (156 atoms): 104 to 109 s each on one H100."]}